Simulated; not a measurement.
{"formula": "Rb2NaCoH6", "space_group": "Fm-3m", "property": "effective masses", "method": {"name": "r²SCAN without spin–orbit coupling or phonons, as the bare bands' conductivity masses, averaged over each edge's carriers at 300 K", "program": "The DFT code and BoltzTraP2 26.3.1"}, "notes": ["The distance to the next band is the least at one k-point, among the states within 0.1 eV of the edge.", "Spin–orbit coupling splits a degenerate valence top, and in our tests on nine cubic crystals made the holes' density-of-states mass 1.8 times lighter.", "Values are capped at 50 mₑ. A heavier mass is only rough, and the interpolation's noise can make it far too light.", "The remaining notes are on the crystal's structure and ground state.", "The gap in r²SCAN is typically 20 to 30% too narrow, by our tests."], "caution": "Some of these results are doubtful; see the notes after them.", "structure": {"cell": {"a": 8.12}, "sites": [["Rb", "8c", 0.25, 0.25, 0.25], ["Na", "4a", 0, 0, 0], ["Co", "4b", 0.5, 0.5, 0.5], ["H", "24e", 0.3055, 0, 0]], "relaxed_in": "r²SCAN", "starting_structure": "a calculated one from the Alexandria database"}, "values": {"electron_mass_mₑ": 0.82, "electron_density_of_states_mass_mₑ": 1.7, "effective_density_of_conduction_states_at_300_K_per_cm3": 5.7e+19, "conduction_bottom_at": "X", "distance_to_the_next_conduction_band_eV": 2.12, "hole_mass_mₑ": "over 50", "hole_density_of_states_mass_mₑ": "over 50", "valence_top_at": "Γ", "distance_to_the_next_valence_band_eV": 0.0}, "ground_state": {"method": "r²SCAN", "program": "dft", "energy_above_hull_meV_per_atom": 23, "magnetic_order": "none"}, "notes_on_the_results": {"notes": ["Holes, whose edge lies at Γ: 120 mₑ in all directions. Their density-of-states mass, with all bands and valleys, is 74 mₑ. Three bands meet at the edge, to within 5 meV.", "The gap of these bands, 1.88 eV, is well under HSE06's with spin–orbit coupling, 3.78, but HSE06 can overstate the gaps of such compounds, so either may be the nearer."], "on_the_method": {"known_error": "We have no test on bands as narrow as its holes', whose masses depend strongly on the functional, and whose real carriers often hop as small polarons."}}, "run_times": {"this_property": ["r²SCAN single point with band energies, 3 runs (10 atoms, 4×4×4 k-mesh): from 8 s (bands at 20 k-points) to 14 s (bands at 76 k-points) on 4 vCPUs (Intel Xeon), summing to 33 s.", "r²SCAN single point with band energies, 2 runs (10 atoms, 4×4×4 k-mesh, bands at 320 k-points): 8 to 18 s each on 16 vCPUs.", "BoltzTraP2, band interpolation and Boltzmann transport (10 atoms, 4 bands, 139 irreducible k-points): 5 s on 4 vCPUs (Intel Xeon).", "Together these used 9.5 vCPU-minutes."]}}